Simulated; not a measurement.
{"formula": "Sr2Ag4Zn3", "space_group": "Fmmm", "property": "orbital make-up of the electronic states", "method": {"name": "r²SCAN, with Löwdin's projections of the states", "program": "our DFT code", "known_error": "In our tests on 61 crystals, our DFT code and VASP agreed within 0.05 eV on a centre and 1 point on a share nine times in ten, but another choice of orbitals often changes a share by 10 to 60% of itself, and typically moves a centre by 0.1 eV, or by 0.3 for an early metal's d and 0.7 for a metal's p."}, "notes": ["Our DFT code projects the states on free atoms' orbitals, made orthogonal by Löwdin's method, and our own script averages over energy, so counts and shares are approximate.", "A shell's centre is the mean energy of the middle 80% of its filled states, over all its element's atoms, and its marks are the means around their 10% and 90% points. Its count includes its share of the bonds, so a formally empty shell has one too.", "In our tests against measurement (in arXiv:1505.05245 and arXiv:2007.11150), r²SCAN put the d states of Zn and Cd 1.6 to 3.2 eV too high.", "Energies are from the Fermi level, and states are counted down to −12 eV, or −17 for Zn 3d. A shell may have gaps between its marks, so its centre is a mean and needn't be a level. Weight in a distant band can pull a mark far out, and the centre too.", "Densities of states are of both spins, and are converged to about 5%, except beside narrow peaks and in dips. Those at the Fermi level are averaged over about 0.1 eV, so beside a steep edge they take in its tail.", "The empty d shell of Sr is projected on for the shares, and not for the counts.", "The d shell of Sr is wide enough to take in part of the neighbours' states, so its weight at the Fermi level can be too high."], "caution": "Some of these results are doubtful; see the notes after them.", "structure": {"cell": {"a": 5.474, "b": 9.847, "c": 14.095}, "sites": [["Sr", "8i", 0, 0, 0.3604], ["Ag", "16m", 0, 0.1789, 0.1624], ["Zn", "4a", 0, 0, 0], ["Zn", "8e", 0.25, 0.25, 0]], "relaxed_in": "r²SCAN", "starting_structure": "a calculated one from the Alexandria database"}, "values": {"filled_shells": {"Ag 4d": {"electrons_per_atom": 9.9, "centre_eV": -5.07, "lower_mark_eV": -5.7, "upper_mark_eV": -4.3}, "Zn 3d": {"electrons_per_atom": 10.0, "centre_eV": -7.49, "lower_mark_eV": -7.8, "upper_mark_eV": -7.1}}, "states_at_the_fermi_level_per_eV_per_atom": 0.43, "mean_states_per_eV_per_atom_in_ranges_from_the_fermi_level": {"−1.5 to 0 eV": 0.33, "−0.3 to 0 eV": 0.37, "0 to 0.3 eV": 0.52, "0 to 1.5 eV": 0.4}, "shares_at_the_fermi_level_percent": {"Sr 4d": 42, "Ag 4d": 4, "Zn 3d": 1, "the rest": 53}, "states_at_the_fermi_level_per_eV_per_atom_of_its_element": {"Sr 4d": 0.81, "Ag 4d": 0.036, "Zn 3d": 0.007}}, "ground_state": {"method": "r²SCAN", "program": "our DFT code", "energy_above_hull_meV_per_atom": 78, "magnetic_order": "none"}, "notes_on_the_results": {"notes": ["Within 1.5 eV of the Fermi level the density of states, per eV and atom and averaged over about 0.1 eV, is highest (0.52) at +0.30 eV. Within 1.5 eV of the Fermi level it is lowest (0.24) at −1.05 eV.", "The rest of the states lies in shells that aren't named, such as most elements' outer s, or in no orbital, as between the atoms. At the Fermi level it is so large that the named shells are a poor description. Most metals' empty p shells aren't projected on, so their neighbours' counts and shares take in part of that weight."]}, "run_times": {"this_property": ["Our DFT code, r²SCAN single point with density of states, 2 runs (9 atoms, 8×8×8 k-mesh, 15×15×15 k-mesh for the density of states): 40 to 44 s each on 16 vCPUs (AMD EPYC).", "Of these, the runs added for the analysis of the shells (methods run: r²SCAN) used 11 vCPU-minutes.", "Of these, the runs added for the analysis of the Fermi level (methods run: r²SCAN) used 12 vCPU-minutes.", "A calculation may also rest on runs that weren't added for it."]}}